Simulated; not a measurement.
{"formula": "C14H12INTe", "space_group": "P-1", "property": "relaxed structure and formation energy", "method": {"name": "r²SCAN+rVV10", "program": "dft", "known_error": "On molecular and organic crystals with hydrogen in our tests, none with a Hubbard U, it put 14 formation energies 0.1 eV per atom below their measured enthalpies, and made volumes 5% too small, on average. Its competing phases and elements may have used any of our builds. Put on one zero, their energies agreed within 0.13 meV per atom in nine of ten, but about one magnetic run in fifty ended in another state."}, "notes": ["A learned potential took the relaxation's first steps, and DFT finished it. No distortion of lower symmetry was looked for, except any that an order of spins or orbitals brings, so the crystal may be unstable against one.", "The values with spin–orbit coupling rest on a further run, with no atom moved. All the others leave it out.", "The hull is built from a list of measured and predicted phases of these elements, in the same method. Most of those were relaxed by a learned potential and then loosely by DFT, which in a few left the potential's cell as it was.", "The formation energy leaves out zero-point energy, which matters with so much hydrogen.", "The cohesive energy is relative to free atoms, and not to free molecules.", "An organic compound can lie far above the hull and still keep, since its bonds change only over high barriers.", "The groups are judged by their atoms' distances, and leave out bonds to metals.", "A label such as C1 counts that element's sites, in the structure's order.", "Our list of phases has no other structure of this formula, so none was compared.", "In a crystal of molecules, the gap in r²SCAN+rVV10 was typically 35 to 45% narrower than by G₀W₀ in our tests."], "structure": {"cell": {"a": 7.798, "b": 9.928, "c": 9.846, "alpha": 73.11, "beta": 76.92, "gamma": 68.65}, "sites": [["C", "2i", 0.0776, 0.2342, 0.4091], ["C", "2i", 0.1159, 0.2851, 0.2632], ["C", "2i", 0.1445, 0.03, 0.6258], ["C", "2i", 0.1736, 0.0878, 0.4752], ["C", "2i", 0.2185, 0.8975, 0.9263], ["C", "2i", 0.2262, 0.8202, 0.0682], ["C", "2i", 0.2388, 0.8212, 0.8219], ["C", "2i", 0.2574, 0.5858, 0.2631], ["C", "2i", 0.2528, 0.6678, 0.1096], ["C", "2i", 0.2497, 0.1911, 0.1814], ["C", "2i", 0.2746, 0.5935, 0.003], ["C", "2i", 0.2689, 0.6685, 0.8608], ["C", "2i", 0.3096, 0.9933, 0.3918], ["C", "2i", 0.3462, 0.0463, 0.2447], ["H", "2i", 0.0249, 0.6936, 0.5261], ["H", "2i", 0.0423, 0.3981, 0.2123], ["H", "2i", 0.0478, 0.0981, 0.6971], ["H", "2i", 0.1175, 0.5862, 0.3157], ["H", "2i", 0.2158, 0.8796, 0.148], ["H", "2i", 0.2023, 0.0152, 0.8963], ["H", "2i", 0.2799, 0.231, 0.0665], ["H", "2i", 0.2997, 0.4746, 0.0312], ["H", "2i", 0.2847, 0.6086, 0.7801], ["H", "2i", 0.343, 0.4697, 0.2715], ["H", "2i", 0.312, 0.6354, 0.3221], ["H", "2i", 0.451, 0.9755, 0.1799], ["N", "2i", 0.2393, 0.8925, 0.6758], ["Te", "2i", 0.4402, 0.7821, 0.5114], ["I", "2i", 0.2898, 0.3134, 0.7357]], "relaxed_in": "r²SCAN+rVV10", "before_relaxation": {"source": "a measured one from the Crystallography Open Database", "space_group": "P-1", "cell": {"a": 8.127, "b": 9.952, "c": 9.992, "alpha": 72.17, "beta": 76.76, "gamma": 68.31}, "sites": [["C", "2i", 0.0848, 0.2193, 0.3983], ["C", "2i", 0.1201, 0.2693, 0.2541], ["C", "2i", 0.1546, 0.0207, 0.6171], ["C", "2i", 0.1837, 0.0764, 0.4674], ["C", "2i", 0.2205, 0.8997, 0.9177], ["C", "2i", 0.2209, 0.8286, 0.0598], ["C", "2i", 0.2469, 0.8186, 0.8207], ["C", "2i", 0.2493, 0.6, 0.2632], ["C", "2i", 0.2489, 0.6764, 0.1078], ["C", "2i", 0.2531, 0.1778, 0.1782], ["C", "2i", 0.2749, 0.5974, 0.0069], ["C", "2i", 0.2772, 0.6671, 0.8649], ["C", "2i", 0.3202, 0.9843, 0.3888], ["C", "2i", 0.3535, 0.0352, 0.2438], ["H", "2i", 0.0197, 0.7096, 0.5416], ["H", "2i", 0.0441, 0.3798, 0.2005], ["H", "2i", 0.0543, 0.0876, 0.6833], ["H", "2i", 0.1114, 0.6262, 0.3106], ["H", "2i", 0.1989, 0.893, 0.1356], ["H", "2i", 0.1997, 0.0181, 0.8829], ["H", "2i", 0.2801, 0.2178, 0.0647], ["H", "2i", 0.2935, 0.4794, 0.0409], ["H", "2i", 0.3027, 0.6032, 0.7881], ["H", "2i", 0.3039, 0.4826, 0.2656], ["H", "2i", 0.3246, 0.6265, 0.3218], ["H", "2i", 0.4565, 0.965, 0.1819], ["N", "2i", 0.2524, 0.8878, 0.6703], ["Te", "2i", 0.4558, 0.7757, 0.5128], ["I", "2i", 0.2839, 0.3204, 0.7248]]}}, "values": {"formation_energy_eV_per_atom": 0.004, "energy_above_hull_meV_per_atom": 196, "cohesive_energy_eV_per_atom": 4.99, "band_gap_eV": 2.26, "gap_is_direct": false, "least_direct_gap_eV": 2.28, "density_g_per_cm3": 2.21, "volume_Å3_per_atom": 11.61, "magnetic_order": "none", "formation_energy_with_spin_orbit_eV_per_atom": 0.005, "band_gap_with_spin_orbit_eV": 2.21, "least_direct_gap_with_spin_orbit_eV": 2.23, "covalent_groups_of_non_metals_per_formula_unit": {"C14H12INTe": 1}, "dimensions_of_bonding": 0, "is_polar": false, "nearest_neighbours_Å": {"C–H": 1.08, "C–N": 1.3, "C–C": 1.38, "C–Te": 2.09, "H–I": 2.86}, "neighbours": {"C1, C2, C5, C6, C10, C11, C12 and C14": "1 H at 1.08 to 1.09 Å and 2 C at 1.38 to 1.41 Å (C–C–C 119 to 122°)", "C3": "1 H at 1.09 Å, 1 N at 1.30 Å and 1 C at 1.42 Å (N–C–C 118°)", "C4 and C9": "3 C at 1.40 to 1.50 Å", "C7": "2 C at 1.39 and 1.40 Å and 1 N at 1.41 Å", "C8": "3 H (2 at 1.09 and 1 at 1.10 Å) and 1 C at 1.50 Å", "C13": "2 C at 1.39 and 1.42 Å (120° apart) and 1 Te at 2.09 Å", "H1, H2, H3, H4, H5, H6, H7, H8, H9, H10, H11 and H12": "1 C at 1.08 to 1.10 Å", "N": "2 C at 1.30 and 1.41 Å (125° apart) and 1 Te at 2.22 Å", "Te": "1 C at 2.09 Å, 1 N at 2.22 Å (C–Te–N 77°) and 1 I at 2.97 Å", "I": "1 H at 2.86 Å (bonded to another atom) and 1 Te at 2.97 Å"}, "lowest_mixture_of_other_formulas": [{"formula": "C", "share_of_atoms": 0.414}, {"formula": "CH4", "space_group": "I-43m", "share_of_atoms": 0.345, "formation_energy_eV_per_atom": -0.258, "structure_is_from": "the Materials Project"}, {"formula": "NH4I", "space_group": "P4/nmm", "share_of_atoms": 0.207, "formation_energy_eV_per_atom": -0.499, "structure_is_from": "the Materials Project"}, {"formula": "Te", "share_of_atoms": 0.035}], "energy_above_that_mixture_meV_per_atom": 196}, "measured": ["Measured at 293 K: a = 8.127 Å, b = 9.952 Å, c = 9.992 Å, α = 72.17°, β = 76.76° and γ = 68.31° (Hamor et al., Acta Crystallographica C, 1995; COD 2004025). The relaxed volume is 5.0% smaller. In the measured cell, the relaxed fractional coordinates put every atom but H within 0.20 Å of its measured place, and every H within 0.38 Å. A measured place of H is often rough, above all where it was found with X-rays, which hardly see H and put it too near the atom that it is bonded to."], "notes_on_the_results": {"notes": ["Its volume ends 5% smaller than in the measured structure from which it began. The calculation leaves out thermal and zero-point expansion.", "The strongest bonds, judged by their lengths, form separate C₁₄H₁₂NTeI groups, and the shortest contact between those is H–H at 2.25 Å. Between atoms other than H it is C–C at 3.32 Å.", "The formation energy is relative to graphite, H₂ molecules, N₂ molecules, trigonal Te and solid I₂.", "No moments survive from a start with parallel spins.", "The band gap is indirect, from the zone-boundary point k = (0, 0.5, 0) to a point near k = (0.61, 0.36, 0.33). The least direct gap lies at the zone-boundary point k = (0, 0.5, 0.5). Here k is in the reciprocal axes of the conventional cell."]}, "run_times": {"relaxation_and_ground_state": ["The learned potential PET-MAD, first guess at the structure, which DFT may not use (58 atoms): 39 s on 4 vCPUs (Intel Xeon).", "r²SCAN+rVV10 single point, 2 runs (58 atoms): 12 s (12 k-points) and 25 s (18 k-points, spin-polarised) on 16 vCPUs (Intel Xeon).", "r²SCAN+rVV10 relaxation, 3 runs (58 atoms): from 6 s (18 k-points, 2 steps) to 1.9 min (18 k-points, 15 steps) on 16 vCPUs, summing to 2.6 min.", "r²SCAN+rVV10 single point with band energies, 3 runs (58 atoms, 18 k-points): from 7 s (bands at 15 k-points) to 34 s (bands at 51 k-points) on 16 vCPUs, summing to 73 s.", "r²SCAN+rVV10+SOC single point with band energies (58 atoms, 12 k-points, bands at 15 k-points): 53 s on 16 vCPUs (Intel Xeon).", "Together these used 87 vCPU-minutes."]}}